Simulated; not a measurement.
{"formula": "CdSnAs2", "space_group": "I-42d", "property": "the elastic constants, and the bulk, shear and Young's moduli", "method": {"name": "small strains, starting from the crystal as relaxed in PBEsol", "program": "our DFT code", "run_in": "PBEsol", "as_run": ["Our DFT code strained the relaxed crystal, in PBEsol."], "in_general": "The cell is strained slightly along each independent direction, its atoms are relaxed, and the elastic constants are read from the stresses, in the ground state's own method and magnetic order. The moduli are Hill's means for a dense polycrystal at 0 K. They say how a perfect crystal gives at first, and nothing of when it yields or breaks. Our DFT code, VASP or ABINIT gives the forces and stresses, and our own scripts fit the constants to them. Outside our DFT code they also relax the atoms, and they correct VASP's stress for its cutoff."}, "notes": ["Our DFT code strained the relaxed crystal, in PBEsol."], "structure": {"cell": {"a": 6.109, "c": 11.988}, "sites": [["Cd", "4a", 0, 0, 0], ["Sn", "4b", 0, 0, 0.5], ["As", "8d", 0.2511, 0.25, 0.125]], "relaxed_in": "PBEsol", "starting_structure": "a calculated one from the Materials Project"}, "values": {"bulk_modulus_in_GPa": 55, "shear_modulus_in_GPa": 24, "Young's_modulus_in_GPa": 63}, "notes_on_the_results": {"notes": ["Elastic constants in GPa (atoms relaxed under strains of about 1%, x along a and y in the plane of a and b): C₁₁ = 75.6, C₁₂ = 44.3, C₁₃ = 44.4, C₃₃ = 73.8, C₄₄ = 33.0, C₆₆ = 32.6.", "A polycrystal, by Hill's mean: bulk modulus 54.6 GPa, shear modulus 24.2 GPa, Young's modulus 63.2 GPa, Poisson's ratio 0.31."]}, "run_times": {"this_calculation": ["Our DFT code, PBEsol relaxation in a fixed cell for the elastic constants, 4 runs (8 atoms, 11×11×11 k-mesh): from 57 s (6 steps) to 2.1 min (5 steps) on 16 vCPUs, summing to 6.0 min."]}}